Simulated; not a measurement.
{"formula": "Zr4AuAlN2", "space_group": "P-6m2", "property": "Mössbauer parameters", "of": {"nucleus": "197Au"}, "method": {"name": "r²SCAN", "program": "dft", "known_error": "Those of linear gold(I) were 11 to 38% too small, and those of square-planar gold(III) up to 1.9 mm/s off, most of all where the measured one is near zero."}, "notes": ["Spin–orbit coupling is left out, which can move the gradients at and beside Au. In our tests it moved some heavy elements' by next to nothing, and Bi's in Bi₂Se₃ by over half.", "The line was fitted to shifts from −1.47 to +2.45 mm/s, so one outside that range may be further off."], "values": {"sites": {"Au": {"isomer_shift_mm_per_s": null, "quadrupole_splitting_mm_per_s": -5.43, "Vzz_1e21_V_per_m2": -51.2, "asymmetry": 0, "Vzz_axis": "along c"}}}, "structure": {"cell": {"a": 3.277, "c": 14.159}, "sites": [["Zr", "2g", 0, 0, 0.337], ["Zr", "2h", "1/3", "2/3", 0.159], ["Au", "1a", 0, 0, 0], ["Al", "1d", "1/3", "2/3", 0.5], ["N", "2i", "2/3", "1/3", 0.2464]], "relaxed_in": "r²SCAN", "starting_structure": "a calculated one from the Open Quantum Materials Database"}, "ground_state": {"method": "r²SCAN", "program": "dft", "energy_above_hull_meV_per_atom": 98, "magnetic_order": "none"}, "notes_on_the_results": {"notes": ["The parameters are for atoms at rest. Velocities are for the γ ray of 77.3 keV. The splitting has the sign of eQVzz, for the ground level's tabulated quadrupole moment Q of +547 mb (Stone, IAEA, INDC(NDS)-0833, 2021).", "At Au the isomer shift comes out as +5.63 mm/s.", "By Löwdin's projections in the DFT code, Au's d orbitals hold 9.56 electrons, and dxy + dx²−y² − (dxz + dyz)/2 − dz² is +0.09, with z along the axis of Vzz. These counts move charge from anions to cations, so they compare only between sites with like neighbours, and to about 0.03 electron. A positive imbalance makes Vzz more positive, but uneven p orbitals, which aren't counted, often outweigh it.", "The isomer shift is against a source in Pt, from the density at the nucleus by a straight line that is fitted to the measured shifts of 12 sites. It misses those by nearly a fifth of their range, so the shift isn't given as a value."]}, "run_times": {"this_property": ["r²SCAN single point with electric field gradients (8 atoms, 3,750 k-points): 1.7 min on 4 vCPUs (Intel Xeon).", "r²SCAN single point with electric field gradients on a coarser k-mesh as a check (8 atoms, 1,805 k-points): 32 s on 4 vCPUs (Intel Xeon).", "r²SCAN single point (8 atoms, 900 k-points): 57 s on 4 vCPUs (Intel Xeon).", "Together these used 13 vCPU-minutes."]}}